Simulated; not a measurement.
{"formula": "YHf3N4", "space_group": "P6_3/mmc", "property": "relaxed structure and formation energy", "method": {"name": "r²SCAN", "program": "dft", "known_error": "On compounds other than oxides and halides in our tests, it missed measured formation enthalpies by 0.06 eV per atom and volumes by 1.6% on average. Its competing phases and elements may have used any of our builds. Put on one zero, their energies agreed within 0.13 meV per atom in nine of ten, but about one magnetic run in fifty ended in another state."}, "notes": ["A learned potential took the relaxation's first steps, and DFT finished it. No distortion of lower symmetry was looked for, except any that an order of spins or orbitals brings, so the crystal may be unstable against one.", "The values with spin–orbit coupling rest on a further run, with no atom moved. All the others leave it out.", "The hull is built from a list of measured and predicted phases of these elements, in the same method. Most of those were relaxed by a learned potential and then loosely by DFT, which in a few left the potential's cell as it was.", "In our tests the cohesive energies of 22 transition metals missed by 0.4 eV per atom on average, and a compound carries its elements' errors in proportion.", "The states at the Fermi level are averaged over about 0.1 eV.", "A label such as Hf1 counts that element's sites, in the structure's order.", "The formation energy is relative to hcp Y (ferromagnetic in r²SCAN, unlike the real metal; the moments lower that metal by about 40 meV per Y atom), hcp Hf and N₂ molecules.", "Our list of phases has no other structure of this formula, so none was compared."], "values": {"formation_energy_eV_per_atom": -1.91, "energy_above_hull_meV_per_atom": 39, "cohesive_energy_eV_per_atom": 7.2, "band_gap_eV": 0.0, "states_at_fermi_level_per_eV_per_atom": 0.28, "unenhanced_sommerfeld_coefficient_mJ_per_K2_per_mol_of_atoms": 0.65, "density_g_per_cm3": 11.55, "volume_Å3_per_atom": 12.23, "magnetic_order": "none", "formation_energy_with_spin_orbit_eV_per_atom": -1.905, "band_gap_with_spin_orbit_eV": 0.0, "states_at_fermi_level_with_spin_orbit_per_eV_per_atom": 0.28, "dimensions_of_bonding": 3, "is_polar": false, "nearest_neighbours_Å": {"Hf–N": 2.22, "Y–N": 2.44}, "neighbours": {"Y": "6 N at 2.44 Å, 6 Y at 3.24 Å and 6 Hf at 3.33 Å [YN₆ trigonal prism]", "Hf1": "6 N at 2.28 Å and 12 Hf (6 at 3.22 and 6 at 3.24 Å) [HfN₆ octahedron]", "Hf2": "6 N (3 at 2.22 and 3 at 2.29 Å), 9 Hf (3 at 3.22 and 6 at 3.24 Å) and 3 Y at 3.33 Å [HfN₆ octahedron]", "N1": "3 Hf at 2.22 Å and 3 Y at 2.44 Å", "N2": "6 Hf (3 at 2.28 and 3 at 2.29 Å)"}, "lowest_mixture_of_other_formulas": [{"formula": "HfN", "space_group": "P6_3/mmc", "share_of_atoms": 0.5, "formation_energy_eV_per_atom": -1.918, "structure_is_from": "OQMD"}, {"formula": "YHfN2", "space_group": "R-3m", "share_of_atoms": 0.5, "formation_energy_eV_per_atom": -1.979, "structure_is_from": "Alexandria"}], "energy_above_that_mixture_meV_per_atom": 39}, "structure": {"cell": {"a": 3.242, "c": 21.489}, "sites": [["Y", "2c", "1/3", "2/3", 0.25], ["Hf", "2a", 0, 0, 0], ["Hf", "4f", "1/3", "2/3", 0.6217], ["N", "4e", 0, 0, 0.1772], ["N", "4f", "1/3", "2/3", 0.0603]], "relaxed_in": "r²SCAN", "before_relaxation": {"source": "a calculated one from the Alexandria database", "space_group": "P6_3/mmc", "cell": {"a": 3.257, "c": 21.509}, "sites": [["Y", "2c", "1/3", "2/3", 0.25], ["Hf", "2a", 0, 0, 0], ["Hf", "4f", "1/3", "2/3", 0.6214], ["N", "4e", 0, 0, 0.1771], ["N", "4f", "1/3", "2/3", 0.0602]]}}, "notes_on_the_results": {"notes": ["Through its 6 N, Y shares edges with 6 Y and 6 Hf, and corners with 6 Hf. Through its 6 N, Hf1 shares edges with 12 Hf, and corners with 6 Hf (Hf–N–Hf 180°). Through its 6 N, Hf2 shares edges with 3 Y and 9 Hf, and corners with 3 Y and 3 Hf (Hf–N–Hf 180°).", "The HfN in the mixture lies 39 meV per atom below a measured form, which is in space group Fm-3m (COD 1539063).", "The relaxed crystal is itself among the listed phases, one from Alexandria.", "No lower state came from starting with parallel spins.", "Its electrons could fill whole bands, but these overlap the next by at least 1.99 eV."]}, "run_times": {"relaxation_and_ground_state": ["The learned potential PET-MAD, first guess at the structure, which DFT may not use (16 atoms): 14 s on 4 vCPUs (AMD EPYC).", "r²SCAN single point, 5 runs (16 atoms): from 13 s (242 k-points, light settings) to 48 s (98 k-points, spin-polarised) on 4 vCPUs, summing to 2.3 min.", "r²SCAN relaxation, 2 runs (16 atoms): 20 s (288 k-points, 5 steps) and 84 s (675 k-points, 4 steps) on 4 vCPUs.", "r²SCAN single point with band energies (16 atoms, 288 k-points, bands at 106 k-points): 67 s on 4 vCPUs (Intel Xeon Platinum 8488C).", "r²SCAN single point with density of states (16 atoms, 162 k-points, 1,296-point k-mesh for the density of states): 20 s on 4 vCPUs (AMD EPYC 9R45).", "r²SCAN+SOC single point with density of states (16 atoms, 162 k-points, 1,296-point k-mesh for the density of states): 4 s on one H100 GPU.", "Together these used 23 vCPU-minutes and 4 s of an H100."]}}